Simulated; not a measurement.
{"formula": "LaTaO4", "space_group": "P2/c", "property": "effective masses", "method": {"name": "r²SCAN without spin–orbit coupling or phonons, as the bare bands' conductivity masses, averaged over each edge's carriers at 300 K", "program": "The DFT code and BoltzTraP2 26.3.1", "known_error": "In our tests against HSE06 with spin–orbit coupling, r²SCAN's mean masses were 8% off for the electrons of 12 semiconductors and 13% off for the holes of nine, which were mostly too light."}, "notes": ["A carrier's mass is the harmonic mean over directions.", "The distance to the next band is the least at one k-point, among the states within 0.1 eV of the edge.", "Coordinates of k are in the reciprocal axes of the conventional cell.", "The remaining notes are on the crystal's structure and ground state.", "In a wide-gap oxide of Ti, V, Nb, Ta, Mo or W, the gap in r²SCAN is typically 0 to 15% below the measured edge of absorption, by our tests."], "values": {"electron_mass_mₑ": 1.8, "electron_masses_by_direction_mₑ": {"at 33° from c": 1.2, "along b": 2.3, "at 33° from the normal to the bc plane": 2.7}, "electron_density_of_states_mass_mₑ": 2.9, "effective_density_of_conduction_states_at_300_K_per_cm3": 1.2e+20, "conduction_bottom_at": "near k = (0.37, 0.5, 0.38)", "distance_to_the_next_conduction_band_eV": 0.0, "hole_mass_mₑ": 2.1, "hole_masses_by_direction_mₑ": {"at 34° from a": 1.3, "along b": 2.8, "at 34° from the normal to the ab plane": 3.3}, "hole_density_of_states_mass_mₑ": 2.3, "effective_density_of_valence_states_at_300_K_per_cm3": 8.5e+19, "valence_top_at": "Γ", "distance_to_the_next_valence_band_eV": 0.15}, "structure": {"cell": {"a": 5.32, "b": 5.721, "c": 5.48, "beta": 96.62}, "sites": [["La", "2e", 0, 0.2339, 0.25], ["Ta", "2f", 0.5, 0.6817, 0.25], ["O", "4g", 0.2599, 0.102, 0.6156], ["O", "4g", 0.28, 0.4375, 0.9941]], "relaxed_in": "r²SCAN", "starting_structure": "a calculated one from the Alexandria database"}, "ground_state": {"method": "r²SCAN", "program": "dft", "energy_above_hull_meV_per_atom": 0, "magnetic_order": "none"}, "run_times": {"this_property": ["r²SCAN single point with band energies, 5 runs (12 atoms, 60 k-points): from 8 s (bands at 102 k-points) to 12 s (bands at 320 k-points) on 16 vCPUs (AMD EPYC), summing to 49 s.", "r²SCAN single point with band energies (12 atoms, 60 k-points, bands at 1 k-point): 8 s on 4 vCPUs (AMD EPYC).", "BoltzTraP2, band interpolation and Boltzmann transport (12 atoms, 6 bands, 605 irreducible k-points): 8 s on 4 vCPUs (Intel Xeon).", "Together these used 14 vCPU-minutes."]}}